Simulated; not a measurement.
{"formula": "CsPb2PuO6", "space_group": "R3", "property": "band gap", "method": {"name": "HSE06, without phonons or spin–orbit coupling", "program": "dft", "known_error": "We have no test on such magnets, and in our tests on four magnetic dioxides of actinides HSE06 missed the measured gap by 0.3 eV on average."}, "notes": ["Whether the gap is direct is judged in the zone of the magnetic cell, which is twice as large as the crystal's primitive cell and folds its bands.", "Spin–orbit coupling, which is left out, splits a partly filled f shell, and may change this gap markedly.", "The remaining notes are on the crystal's structure and ground state.", "A partly filled 5f shell has several states in r²SCAN, and a calculation can end in one that is up to 0.1 eV per atom above the lowest, with another gap and another ranking of the magnetic orders.", "r²SCAN puts the filled 5f levels of plutonium too high and the empty ones too low, so the real gap may be much wider than r²SCAN's, as it was by 1.5 to 2 eV in our tests of three dioxides.", "r²SCAN can choose the wrong magnetic order, or give one to a crystal that really has none."], "caution": "The crystal's structure or ground state is in some doubt; see the notes after the results.", "values": {"band_gap_eV": 2.43, "gap_type": "indirect", "least_direct_gap_eV": 2.48, "band_gap_with_spin_orbit_eV": null}, "structure": {"cell": {"a": 6.121, "c": 18.559}, "sites": [["Cs", "3a", 0, 0, 0], ["Pb", "3a", 0, 0, 0.2178], ["Pb", "3a", 0, 0, 0.7663], ["Pu", "3a", 0, 0, 0.5577], ["O", "9b", 0.0211, 0.4576, 0.1653], ["O", "9b", 0.145, 0.7845, 0.287]], "relaxed_in": "r²SCAN", "starting_structure": "a calculated one from the Alexandria database"}, "ground_state": {"method": "r²SCAN", "program": "dft", "energy_above_hull_meV_per_atom": 107, "band_gap_eV": 1.57, "band_gap_with_spin_orbit_eV": 1.1, "magnetic_order": "antiferromagnetic", "kind_of_order_is_decided_in_this_method": false}, "notes_on_the_results": {"notes": ["HSE06 with spin–orbit coupling isn't set up here for magnets. The change that the coupling makes in r²SCAN would leave a gap of 1.96 eV, but what it does to this partly filled shell there needn't hold in HSE06.", "The remaining notes are on the crystal's structure and ground state.", "The ground state's moments on plutonium are the spins alone, without the orbital moments that spin–orbit coupling brings. The real moments on plutonium, and their order, may be quite different, or they may vanish.", "The magnetic order is undecided, since the lowest states are too close to rank with confidence."]}, "run_times": {"this_property": ["HSE06 single point with band energies, 2 runs (20 atoms, 18 k-points, bands at 10 k-points, spin-polarised): 18 to 35 min each on 16 vCPUs (Intel Xeon).", "PBEsol+U single point, 2 runs (20 atoms, 6 k-points, spin-polarised): 30 to 35 s each on 4 vCPUs (Intel Xeon).", "PBEsol+U search for the lowest filling of the orbitals (20 atoms, 6 k-points, spin-polarised, light settings): 27 s on 4 vCPUs (Intel Xeon).", "Together these used 14 vCPU-hours."]}}